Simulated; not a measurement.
{"formula": "LiCuPdF6", "space_group": "P4_2nm", "property": "relaxed structure and formation energy", "method": {"name": "r²SCAN", "program": "dft", "known_error": "On oxides and halides in our tests, it missed measured formation enthalpies by 0.07 eV per atom and volumes by 1% on average. Its competing phases and elements may have used any of our builds. Put on one zero, their energies agreed within 0.13 meV per atom in nine of ten, but about one magnetic run in fifty ended in another state."}, "notes": ["A learned potential took the relaxation's first steps, and DFT finished it. No distortion of lower symmetry was looked for, except any that an order of spins or orbitals brings, so the crystal may be unstable against one.", "The hull is built from a list of measured and predicted phases of these elements, in the same method. Most of those were relaxed by a learned potential and then loosely by DFT, which in a few left the potential's cell as it was.", "In our tests the cohesive energies of 22 transition metals missed by 0.4 eV per atom on average, and a compound carries its elements' errors in proportion.", "A label such as F1 counts that element's sites, in the structure's order.", "The formation energy is relative to bcc Li, fcc Cu, fcc Pd (ferromagnetic in r²SCAN, unlike the real metal; the moments lower that metal by about 10 meV per Pd atom) and F₂ molecules.", "Our list of phases has no other structure of this formula, so none was compared.", "Without a U, r²SCAN can turn an insulating oxide or halide with moments into a metal.", "r²SCAN can give a metal moments that are too large, or that the real one lacks, and can choose the wrong order."], "caution": "Some of these results are doubtful; see the notes after them.", "values": {"formation_energy_eV_per_atom": -1.974, "energy_above_hull_meV_per_atom": 20, "cohesive_energy_eV_per_atom": 3.62, "band_gap_eV": 0.0, "states_at_fermi_level_per_eV_per_atom": 0.16, "unenhanced_sommerfeld_coefficient_mJ_per_K2_per_mol_of_atoms": 0.37, "density_g_per_cm3": 4.69, "volume_Å3_per_atom": 11.44, "magnetic_order": "antiferromagnetic", "kind_of_order_is_decided_in_this_method": true, "net_moment_μB_per_formula_unit": 0.0, "dimensions_of_bonding": 3, "is_polar": true, "nearest_neighbours_Å": {"Cu–F": 1.95, "Li–F": 2.03, "Pd–F": 2.04}, "neighbours": {"Li": "6 F (2 at 2.03, 2 at 2.04 and 2 at 2.07 Å) [LiF₆ octahedron, angles 78 to 100°]", "Cu": "6 F (2 at 1.95, 2 at 1.98 and 2 at 2.00 Å) [CuF₆ octahedron, angles 81 to 99°]", "Pd": "6 F (2 at 2.04 and 4 at 2.05 Å) [PdF₆ octahedron, angles 78 to 99°]", "F1": "1 Cu at 2.00 Å, 1 Li at 2.03 Å and 1 Pd at 2.05 Å", "F2": "1 Cu at 1.95 Å, 1 Li at 2.04 Å and 1 Pd at 2.05 Å", "F3": "1 Cu at 1.98 Å, 1 Pd at 2.04 Å and 1 Li at 2.07 Å"}, "shortest_distances_of_other_pairs_Å": {"Li–Cu": 3.06, "Li–Pd": 3.1, "Cu–Pd": 3.12}, "lowest_mixture_of_other_formulas": [{"formula": "Li2PdF6", "space_group": "P4_2/mnm", "share_of_atoms": 0.5, "formation_energy_eV_per_atom": -2.296, "structure_is_from": "the Materials Project"}, {"formula": "CuF2", "space_group": "P2_1/c", "share_of_atoms": 0.333, "formation_energy_eV_per_atom": -1.833, "structure_is_from": "the Materials Project"}, {"formula": "PdF2", "space_group": "Pa-3", "share_of_atoms": 0.167, "formation_energy_eV_per_atom": -1.412, "structure_is_from": "the Materials Project"}], "energy_above_that_mixture_meV_per_atom": 20}, "structure": {"cell": {"a": 4.712, "c": 9.28}, "sites": [["Li", "2a", 0, 0, 0], ["Cu", "2a", 0, 0, 0.33], ["Pd", "2a", 0, 0, 0.6658], ["F", "4c", 0.1947, 0.1947, 0.4943], ["F", "4c", 0.1919, 0.1919, 0.1713], ["F", "4c", 0.2031, 0.2031, 0.8308]], "relaxed_in": "r²SCAN", "before_relaxation": {"source": "a calculated one from the Alexandria database", "space_group": "P4_2nm", "cell": {"a": 4.788, "c": 9.45}, "sites": [["Li", "2a", 0, 0, 0], ["Cu", "2a", 0, 0, 0.3282], ["Pd", "2a", 0, 0, 0.6659], ["F", "4c", 0.1918, 0.1918, 0.4983], ["F", "4c", 0.1964, 0.1964, 0.1709], ["F", "4c", 0.1995, 0.1995, 0.8263]]}}, "notes_on_the_results": {"notes": ["The states at the Fermi level are averaged over about 0.1 eV. Its bands overlap so little that this average may be what gives it most of them, so they and the Sommerfeld coefficient are only rough.", "Through its 6 F, Li shares edges with 1 Cu and 1 Pd, and corners with 4 Cu and 4 Pd. Through its 6 F, Cu shares edges with 1 Li and 1 Pd, and corners with 4 Li and 4 Pd. Through its 6 F, Pd shares edges with 1 Li and 1 Cu, and corners with 4 Li and 4 Cu.", "The PdF₂ in the mixture lies 2 meV per atom below its usual form, which is in space group P4_2/mnm (COD 2310524).", "In its magnetic order, a distortion strains the crystal by up to 0.8% and shifts atoms by up to 0.09 Å, which is averaged out in the structure that is given. Before that averaging, half of Pd has 6 F (2 at 2.03 and 4 at 2.12 Å) and half has 6 F (2 at 1.96, 2 at 1.99 and 2 at 2.07 Å); half of Cu has 6 F (2 at 1.91, 2 at 1.93 and 2 at 2.05 Å) and half has 6 F (2 at 1.90, 2 at 1.99 and 2 at 2.08 Å).", "It has no gap, as the valence and conduction bands overlap, by at least 0.15 eV."]}, "run_times": {"relaxation_and_ground_state": ["The learned potential PET-MAD, first guess at the structure, which DFT may not use (18 atoms): 16 s on 4 vCPUs (AMD EPYC).", "r²SCAN single point (18 atoms, 75 k-points, spin-polarised): 60 s on 4 vCPUs (Intel Xeon).", "r²SCAN relaxation, 7 runs: from 12 s (18 atoms, 100 k-points, 5 steps) to 4.8 min (36 atoms, 98 k-points, spin-polarised, 13 steps) on 16 vCPUs, summing to 11 min.", "r²SCAN single point, 15 runs: from 13 s (18 atoms, 64 k-points, light settings) to 90 s (36 atoms, 32 k-points, spin-polarised, light settings) on 4 vCPUs (Intel Xeon), summing to 11 min.", "r²SCAN single point, 11 runs (spin-polarised): from 8 s (36 atoms, 75 k-points, light settings) to 79 s (36 atoms, 256 k-points) on 16 vCPUs, summing to 4.8 min.", "r²SCAN single point with band energies, 2 runs (36 atoms, 256 k-points, spin-polarised): 1.8 min (bands at 34 k-points) and 2.4 min (bands at 114 k-points) on 16 vCPUs (Intel Xeon).", "Together these used 6.0 vCPU-hours."]}}